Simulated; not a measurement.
{"property": "migration barrier of a dopant or an impurity", "host": "Y3Al5O12", "host_structure": "garnet", "guest": "W", "defect": "interstitial W", "charge": 2, "unpaired_electrons": 2, "choice_of_charge": "A rough first look in r²SCAN tried the charges +6, +5, +4, +3 and +2. This one was taken as the lowest of those over part of the gap. It needn't be the stable one at a given Fermi level.", "definition": "The highest point of the lowest path that was found on which the guest can travel without end in at least one direction, counted from the defect's lowest form (a form is a relaxed local minimum), at a fixed charge and spin. As for diffusion in equilibrium, the path needn't pass through that form, though a guest that starts there has to get out of it first. The guest may take a host atom's site while that atom stays beside it (within 3.3 Å for the lowest form, unless the path has a lower one, and about 4.7 Å on the way, or 0.3 Å more in the larger cell). It leaves out the energy to form the defect, and any trapping at others.", "method": "Plane-wave PAW DFT in our DFT code, on the host's r²SCAN lattice, with the supercell fixed and all atoms free. Forms were relaxed from many starts and joined by climbing-image elastic bands, in r²SCAN at 420 eV, in 80 sites with one mean-value k-point. The search then went on from its low forms and hops in 320 sites with the Γ point. In all it took 405 relaxations and 335 bands in r²SCAN. r²SCAN's barrier is from single points on the deciding structures, at 520 eV with one mean-value k-point. HSE06's adds to each of those the change from r²SCAN to HSE06 in the 80-site cell, where both relaxed the forms and the bands. HSE06 had no search of its own. The number of unpaired electrons was held, and a path on which it changes could be lower. A charged cell has a uniform background, and no correction, which would nearly cancel in a barrier. There is no zero-point, thermal, spin–orbit or added dispersion term.", "known_errors": "Against measured barriers of interstitials, r²SCAN missed 13 in covalent semiconductors, mostly silicon, by 0.11 eV on average (at worst 0.75 too low); 5 of H, Li and He in TiO₂, SnO₂ and In₂O₃ by 0.42 eV on average (at worst 1.15 too low); and 10 loosely measured ones, most in nitrides, by 0.43 eV on average (at worst 1.15 too low). HSE06 did about as well. None was of a halogen or in HfO₂, ZrO₂ or Al₂O₃, and a measured barrier can include trapping or be along a harder direction. The search can miss a lower form or path. A second one, with other random starts and twice the effort, moved 3 of 97 barriers by over 0.1 eV. VASP, on the same structures, came within 0.02 eV of 18 r²SCAN barriers of closed-shell defects in hosts with a gap, on average, and 0.11 at worst.", "migration_barrier_eV": {"r2SCAN": 1.15, "HSE06": 1.2}, "r2SCAN_barrier_is_for_travel": "in all three dimensions", "directions": {"about": "These are r²SCAN's as relaxed, and those by extent count from form A. Directions and planes are in the conventional cell, and stand for their equivalents, which together may span more dimensions than one path does. All but the lowest had a lighter search, and so are upper bounds.", "r2SCAN_barriers_by_extent_of_travel_eV": {"in all three dimensions": 1.15}}, "path": {"about": "Structures and energies here are r²SCAN's as relaxed, before the final single points, and energies count from form A. A letter stands for all of a form's copies by symmetry, and a hop may be taken either way. Up to five of the lowest forms are listed, with those on the path. Other atoms than those named may lie well off their sites.", "forms": {"A": {"r2SCAN_energy_eV": 0.0, "is": "W on a site of Al, with a displaced Al atom 4.6 Å from it. Nearest to the guest are 6 O at 2.10 to 2.14 Å and 1 Al at 2.59 Å."}, "B": {"r2SCAN_energy_eV": 0.3, "is": "W 1.0 Å from a site of Al, with a displaced Al atom 2.4 Å from it. Nearest to the guest are 4 O at 1.90 to 2.23 Å."}, "C": {"r2SCAN_energy_eV": 0.3, "is": "W between the sites. Nearest to the guest are 6 O at 1.99 to 2.25 Å and 1 Al at 2.42 Å."}, "D": {"r2SCAN_energy_eV": 0.31, "is": "W on a site of Al, with a displaced Al atom 4.0 Å from it. Nearest to the guest are 6 O at 2.08 to 2.22 Å and 1 Al at 2.54 Å."}, "E": {"r2SCAN_energy_eV": 0.37, "is": "W on a site of Al, with a displaced Al atom 2.6 Å from it. Nearest to the guest are 6 O at 2.08 to 2.19 Å and 1 Al at 2.57 Å."}, "F": {"r2SCAN_energy_eV": 0.5, "is": "W between the sites. Nearest to the guest are 2 O at 2.00 Å and 4 O at 2.27 to 2.28 Å."}, "G": {"r2SCAN_energy_eV": 0.57, "is": "W between the sites. Nearest to the guest are 6 O at 2.06 to 2.22 Å."}, "H": {"r2SCAN_energy_eV": 0.59, "is": "W between the sites. Nearest to the guest are 5 O at 1.99 to 2.19 Å and 1 Al at 2.42 Å."}, "I": {"r2SCAN_energy_eV": 0.62, "is": "W 0.7 Å from a site of Al, with a displaced Al atom 2.4 Å from it. Nearest to the guest are 3 O at 1.89 to 1.91 Å."}, "J": {"r2SCAN_energy_eV": 0.66, "is": "W on a site of Al, with a displaced Al atom 2.6 Å from it. Nearest to the guest are 6 O at 2.08 to 2.34 Å and 1 Al at 2.59 Å."}, "K": {"r2SCAN_energy_eV": 0.68, "is": "W between the sites. Nearest to the guest are 3 O at 1.93 to 2.04 Å and 1 O at 2.41 Å."}, "L": {"r2SCAN_energy_eV": 0.7, "is": "W between the sites, with a displaced Al atom 2.5 Å from it. Nearest to the guest are 3 O at 1.90 to 1.92 Å."}, "M": {"r2SCAN_energy_eV": 0.76, "is": "W on a site of Al, with a displaced Al atom 2.6 Å from it. Nearest to the guest are 6 O at 2.10 to 2.20 Å and 1 Al at 2.56 Å."}, "N": {"r2SCAN_energy_eV": 0.79, "is": "W 0.9 Å from a site of Al, with a displaced Al atom 2.4 Å from it. Nearest to the guest are 3 O at 1.90 to 2.03 Å and 1 O at 2.26 Å."}}, "hops": [{"hop": 1, "between": ["N", "B"], "largest_moves": "Al by 1.1 Å and W by 0.5 Å", "r2SCAN_energies_along_it_eV": [0.79, 0.85, 0.97, 0.52, 0.3]}, {"hop": 2, "between": ["I", "N"], "largest_moves": "O by 0.6 Å and W by 0.5 Å", "r2SCAN_energies_along_it_eV": [0.62, 0.66, 0.74, 0.81, 0.79]}, {"hop": 3, "between": ["I", "C"], "largest_moves": "W by 0.8 Å", "r2SCAN_energies_along_it_eV": [0.62, 0.81, 0.85, 0.71, 0.3]}, {"hop": 4, "between": ["C", "G"], "largest_moves": "Al by 0.9 Å", "r2SCAN_energies_along_it_eV": [0.3, 0.48, 0.7, 0.57, 0.56]}, {"hop": 5, "between": ["C", "K"], "largest_moves": "W by 0.6 Å", "r2SCAN_energies_along_it_eV": [0.3, 0.38, 0.58, 0.7, 0.68]}, {"hop": 6, "between": ["H", "K"], "largest_moves": "Al by 1.0 Å and W by 0.7 Å", "r2SCAN_energies_along_it_eV": [0.59, 0.69, 0.83, 0.78, 0.68]}, {"hop": 7, "between": ["H", "L"], "largest_moves": "Al by 0.8 Å and W by 0.8 Å", "r2SCAN_energies_along_it_eV": [0.59, 0.66, 0.64, 0.74, 0.7]}, {"hop": 8, "between": ["L", "E"], "largest_moves": "Al by 1.7 Å and W by 1.3 Å", "r2SCAN_energies_along_it_eV": [0.7, 0.91, 0.9, 1.15, 0.94, 0.49, 0.37], "is_the_highest": true}, {"hop": 9, "between": ["M", "E"], "largest_moves": "Al by 0.9 Å", "r2SCAN_energies_along_it_eV": [0.76, 0.78, 0.88, 0.54, 0.37]}, {"hop": 10, "between": ["A", "M"], "largest_moves": "Al by 0.9 Å", "r2SCAN_energies_along_it_eV": [0.0, 0.13, 0.46, 0.8, 0.76]}, {"hop": 11, "between": ["A", "J"], "largest_moves": "Al by 1.7 Å", "r2SCAN_energies_along_it_eV": [0.0, 0.59, 0.94, 0.84, 0.79, 0.66]}, {"hop": 12, "between": ["J", "D"], "largest_moves": "Al by 1.7 Å", "r2SCAN_energies_along_it_eV": [0.66, 0.76, 0.83, 0.68, 0.49, 0.31]}, {"hop": 13, "between": ["D", "E"], "largest_moves": "Al by 0.6 Å", "r2SCAN_energies_along_it_eV": [0.31, 0.37, 0.36, 0.37, 0.37]}], "a_sequence_of_hops_that_repeats": [1, 2, 3, 4, 4, 5, 6, 7, 8, 9, 10, 11, 12, 13, 9, 10, 11, 12, 13, 8, 7, 6, 5, 3, 2, 1], "at_the_highest_saddle": "Nearest to the guest are 4 O at 1.97 to 2.18 Å, 1 O at 2.40 Å and 1 Al at 2.41 Å."}, "other_spins_with_energies_over_this_lowest_form": [{"unpaired_electrons": 0, "is_a_closed_shell": true, "lowest_form_eV": {"r2SCAN": 0.42, "HSE06": 0.48}, "top_of_its_path_eV": {"r2SCAN": 1.25, "HSE06": 1.3}}], "r2SCAN_as_relaxed_by_sites_in_the_supercell_eV": {"80": 1.12, "320": 1.15, "80, for the larger cell's form and saddle": 1.13}, "structures": {"about": "The cells are the host's r²SCAN ones. The atoms are those within 4.5 Å of the guest, in Å from it, as r²SCAN relaxed them. The saddle needn't lie beside the lowest form.", "space_group": "Ia-3d (230)", "conventional_cell_ang": [[12.009, 0.0, 0.0], [0.0, 12.009, 0.0], [0.0, 0.0, 12.009]], "supercell_ang": [[12.009, 12.009, 0.0], [12.009, -12.009, 0.0], [-12.009, 0.0, -12.009]], "lowest_form": ["W 0.00 0.00 0.00", "O 2.02 -0.50 0.31", "O -1.86 0.89 -0.42", "O -0.87 0.09 1.93", "O 0.75 0.53 -1.92", "O 0.43 2.01 0.60", "O -0.33 -1.80 -1.12", "Al -0.54 -1.62 1.95", "Al -1.38 -2.84 -0.18", "Y 1.56 -2.79 -0.18", "Al -3.02 0.20 -1.56", "O -2.29 -2.19 1.27", "Y -3.08 0.40 1.48", "Al 3.12 0.21 1.48", "Y 0.15 -1.30 -3.21", "Y 0.05 1.74 3.01", "Y 3.12 0.20 -1.56", "Al 0.07 1.70 -3.07", "Y -1.44 3.23 -0.02", "Al 1.57 3.21 -0.04", "O 1.19 -2.34 2.55", "O -2.40 -0.99 -2.70", "O 2.50 1.46 2.56", "O -1.14 2.83 -2.44", "O 2.70 2.60 -1.25", "O -0.27 -4.00 0.59", "O -4.18 -0.44 -0.38", "O 1.36 -3.21 -2.52", "O 0.79 0.01 4.24", "O 3.47 -2.20 -1.31", "O -0.55 0.60 -4.30", "O 2.51 -1.02 -3.45", "O -0.97 -2.32 3.61", "O 4.31 0.83 0.34", "O -3.34 2.67 1.20", "O -2.42 1.52 3.41", "O -1.16 3.61 2.38", "O -2.63 -3.41 -1.25", "O 0.43 4.42 -0.64"], "highest_saddle": ["W 0.00 0.00 0.00", "O -1.91 -0.51 0.00", "O 1.00 -0.07 1.75", "O 0.39 -1.73 -1.00", "O -0.20 2.14 0.40", "O 2.08 0.94 -0.73", "Al 0.68 1.36 -1.86", "O -0.78 0.71 -2.67", "Al 0.13 -1.27 2.79", "Al -3.00 0.24 1.21", "Y -1.46 -2.91 -0.35", "Al 1.60 -2.85 -0.29", "Y 0.15 1.77 2.82", "O -1.09 -2.36 2.10", "Y 3.22 0.30 1.24", "O -2.30 1.43 2.30", "Y -3.05 0.18 -1.84", "Al -1.41 3.28 -0.28", "O 2.70 -2.17 0.91", "Y 0.06 -1.37 -3.39", "Al 3.28 0.17 -1.82", "Y 1.67 3.48 -0.08", "O 2.47 -0.97 -2.90", "O -2.50 2.64 -1.52", "O -0.52 -0.12 3.95", "O 1.29 2.81 -2.56", "O 0.45 -4.03 0.32", "O -4.16 0.86 0.05", "O -3.32 -2.23 -1.55", "O 2.56 1.51 3.14", "O 1.32 -2.43 3.35", "O -3.54 -0.98 2.35", "O -1.15 -3.19 -2.74", "O 4.38 -0.43 -0.62", "O 1.35 3.66 2.18"]}, "warnings_in_any_run_including_those_set_aside": {"cutoff_below_recommended": "The cutoff of 420 eV is below the recommended 500 eV.", "changed_orbitals": "An atom's p, d or f electrons moved to other orbitals or atoms between two SCF runs.", "changed_spin": "The magnetic moment of an atom or the cell changed by 0.4 Bohr magnetons between two SCF runs.", "neb_electronic_states": "The barrier may be based on energies from two different electronic states.", "neb_end_point": "The first end point is at least 0.064 eV higher than another geometry on the same side of the energy maximum, so the barrier from this end point is underestimated.", "barrier_in_doubt": "The path is highest at an end point, so it has no barrier, to the accuracy of force_tolerance.", "lost_moment": "An atom or the cell lost its initial magnetic moment."}, "run_times": ["a first look at one charge, with several r²SCAN relaxations side by side, in our DFT code (81 atoms): 322 s on 16 vCPUs (AMD EPYC).", "a stretch of the search, which is many r²SCAN relaxations and elastic bands, in our DFT code, 19 runs (81 to 321 atoms): 1,728 to 7,682 s each on 16 vCPUs (AMD EPYC, Intel Xeon).", "r²SCAN single point, in our DFT code, 7 runs (81 atoms): 9 to 49 s each on 16 vCPUs (AMD EPYC, Intel Xeon).", "r²SCAN single point, at the higher cutoff and on the finer mesh, in our DFT code, 12 runs (321 atoms): 85 to 239 s each on 16 vCPUs (AMD EPYC, Intel Xeon).", "relaxations in r²SCAN and then in HSE06, in our DFT code, 4 runs (81 atoms): 60 to 145 s each on 16 vCPUs (AMD EPYC, Intel Xeon).", "elastic bands in r²SCAN and then in HSE06, with their ends' relaxations, in our DFT code, 8 runs (81 atoms): 299 to 2,026 s each on 16 vCPUs (AMD EPYC, Intel Xeon).", "HSE06 single point, in our DFT code, 2 runs (81 atoms): 80 to 94 s each on 16 vCPUs (AMD EPYC, Intel Xeon).", "r²SCAN single points that test a closed shell against spin-polarised states, in our DFT code (321 atoms): 1,082 s on 16 vCPUs (Intel Xeon).", "r²SCAN and HSE06 single points that test a closed shell against spin-polarised states, in our DFT code, 2 runs (81 atoms): 581 to 767 s each on 16 vCPUs (Intel Xeon)."]}